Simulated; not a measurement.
{"formula": "Y3Hf3CoTe2", "space_group": "P-62m", "property": "Bader charges", "method": {"name": "r²SCAN, with Bader's analysis of the density", "program": "our DFT code", "known_error": "In our tests on over 100 crystals, our DFT code's and VASP's mean charges of an element differed by 0.01 e in the median, and by about 0.3 e at most, in perchlorates, where our DFT code's match a calculation with all the electrons."}, "notes": ["A Bader charge is not an oxidation state: in a salt it's usually smaller, and in an alloy it also counts how the atoms share the space.", "Our own script averages the atoms' charges, and gives any maximum of the density on a bond between two like atoms of a non-metal or metalloid to those atoms.", "Electrons between the atoms, as in an electride, count as an atom's unless the density has a maximum there.", "The values leave out spin–orbit coupling."], "structure": {"cell": {"a": 7.935, "c": 3.918}, "sites": [["Y", "3f", 0.3947, 0, 0], ["Hf", "3g", 0.7816, 0, 0.5], ["Co", "1a", 0, 0, 0], ["Te", "2d", "1/3", "2/3", 0.5]], "relaxed_in": "r²SCAN", "starting_structure": "a calculated one from the Open Quantum Materials Database"}, "values": {"mean_charges_e": {"Y": 1.44, "Hf": 0.48, "Co": -2.36, "Te": -1.69}, "mean_basin_volumes_Å3": {"Y": 17.2, "Hf": 22.4, "Co": 24.0, "Te": 35.4}}, "ground_state": {"method": "r²SCAN", "program": "our DFT code", "energy_above_hull_meV_per_atom": 117, "magnetic_order": "none"}, "run_times": {"this_property": ["Our DFT code, r²SCAN single point with Bader charges (9 atoms, 624 k-points): 84 s on 4 vCPUs (Intel Xeon)."]}}